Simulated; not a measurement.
{"formula": "HgCd2NpO6", "space_group": "R3", "property": "refractive index and optical absorption", "method": {"name": "r²SCAN by independent particles, moved to HSE06's gap, without excitons, local fields, phonons or spin–orbit coupling", "program": "dft", "known_error": "We have no test on magnets, and in our tests on 54 other crystals with direct gaps over 1.2 eV, it missed the refractive index measured below the gap by 3% on average."}, "notes": ["Spin–orbit coupling, which is left out, splits a partly filled f shell, and may change the gap and this spectrum markedly.", "The onsets share the error of HSE06's gap. We have no test on such magnets, and in our tests on four magnetic dioxides of actinides HSE06 missed the measured gap by 0.3 eV on average.", "The remaining notes are on the crystal's structure and ground state.", "A partly filled 5f shell has several states in r²SCAN, and a calculation can end in one that is up to 0.1 eV per atom above the lowest, with another gap and another ranking of the magnetic orders.", "The ground state's moments on neptunium are the spins alone, without the orbital moments that spin–orbit coupling brings. The real moments on neptunium, and their order, may be quite different, or they may vanish.", "r²SCAN puts the filled 5f levels of neptunium too high and the empty ones too low, so the real gap may be much wider than r²SCAN's, as it was by 1.5 to 2 eV in our tests of three dioxides.", "With spin–orbit coupling a gap in r²SCAN is usually too narrow, so it needn't be nearer the real one than the gap without.", "r²SCAN can choose the wrong magnetic order, or give one to a crystal that really has none."], "values": {"refractive_index_at_long_wavelengths": 2.24, "electronic_permittivity": 5.04, "refractive_index_at_589_nm": 2.35, "refractive_index_at_589_nm_by_polarisation": {"across c": 2.36, "along c": 2.33}, "birefringence_at_long_wavelengths": 0.027, "birefringence_at_589_nm": 0.027, "abbe_number": 15, "onset_of_direct_absorption_at_1_per_μm_eV": 3.41, "onset_above_band_gap_eV": 0.39, "onset_of_direct_absorption_at_10_per_μm_eV": 3.76, "direct_absorption_at_589_nm_per_μm": 0, "efficiency_of_an_ideal_solar_cell_0.5_μm_thick_by_direct_absorption_percent": 1.7}, "structure": {"cell": {"a": 5.717, "c": 15.08}, "sites": [["Hg", "3a", 0, 0, 0], ["Cd", "3a", 0, 0, 0.2148], ["Cd", "3a", 0, 0, 0.7253], ["Np", "3a", 0, 0, 0.5118], ["O", "9b", 0.0068, 0.721, 0.599], ["O", "9b", 0.0378, 0.3415, 0.1076]], "relaxed_in": "r²SCAN", "starting_structure": "a calculated one from the Alexandria database"}, "ground_state": {"method": "r²SCAN", "program": "dft", "energy_above_hull_meV_per_atom": 68, "magnetic_order": "antiferromagnetic"}, "notes_on_the_results": {"notes": ["Every transition is moved up by 1.21 eV, which makes the least direct gap 3.02 eV, as in HSE06. That is also its band gap, to within 0.02 eV.", "The transition across r²SCAN's least direct gap is forbidden or nearly so: its Kane energy 2|p|²/m is under 0.01 eV. No transition at that point up to 3.0 eV higher has a mean Kane energy of 1 eV.", "Direct absorption that is under 1 per μm, but can still matter in a thick piece, begins at the least direct gap of 3.02 eV.", "The polarisations' onsets lie close together: their spread, from where one reaches 1 per μm to where all do, is 0.04 eV.", "Up to 10 eV, the mean ε₂, smoothed by 0.1 eV, has peaks of 4.2 at 4.6 eV and 6.3 at 5.9 eV.", "Sunlight (AM1.5G) offers 1.8 mA/cm² above the band gap of 3.01 eV, of which a film 500 nm thick on a mirror, with no reflection at its front, absorbs 0.7. With only the radiative loss of a perfect absorber with that gap, a film's efficiency would be 1.7%.", "In a magnet one shift for all transitions is crude, and those within an ion's own shell, which colour many such crystals, are missing. With Np, spin–orbit coupling could lower the edge by anything from almost nothing to about 1.2 eV, and no value from this spectrum is corrected for that. If p, d or f levels of Hg and Np form a band edge, spin–orbit coupling mixes them, which can brighten a weak or forbidden transition, though not one that parity forbids. r²SCAN misplaces the f levels of Np, so the transitions from or to them are unreliable."]}, "run_times": {"this_property": ["HSE06 single point with band energies, 2 runs (20 atoms, 24 k-points, bands at 7 k-points, spin-polarised): 7.5 to 13 min each on 16 vCPUs (Intel Xeon).", "PBEsol+U single point, 2 runs (20 atoms, 8 k-points, spin-polarised): 35 to 37 s each on 4 vCPUs (Intel Xeon).", "PBEsol+U search for the lowest filling of the orbitals (20 atoms, 8 k-points, spin-polarised, light settings): 34 s on 4 vCPUs (Intel Xeon).", "r²SCAN single point with independent-particle optics, 2 runs (20 atoms, 160 k-points, spin-polarised): 4.9 min (1 k-point for the optics, 53 empty bands) and 38 min (85 empty bands, k·p interpolation between the k-points) on 16 vCPUs (Intel Xeon).", "Together these used 17 vCPU-hours."]}}